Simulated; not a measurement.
{"formula": "CuSiO3", "space_group": "R-3", "property": "vacancy", "of": {"defect": "Cu vacancy", "charge": 0}, "method": {"name": "r²SCAN supercell, relaxed in a fixed cell", "program": "dft", "known_error": "In 25 pure metals the vacancy's energy was 0.3 eV from the measured one on average and up to 1.1 eV off, and five vacancies other than O's in compounds with a gap were 0.2 to 1.1 eV too low; no alloy or metallic compound was checked, and of magnetic compounds only two oxides, whose O vacancies were 0.3 and 0.9 eV too high."}, "notes": ["Those differ slightly, which adds to the error of any difference between the runs, and can by itself fail a check.", "It is in an antiferromagnetic supercell of 120 atoms that repeats every 13.3 Å.", "In the compound the chemical potential of Cu is at most its element's, and wherever it is lower, the vacancy costs less by as much.", "Only the neutral defect was calculated, though in a crystal with a gap a charged one may cost less.", "The remaining notes are on the crystal's structure and ground state.", "r²SCAN can choose the wrong magnetic order, or give one to a crystal that really has none."], "caution": "Some of these results are doubtful; see the notes after them.", "structure": {"cell": {"a": 14.459, "c": 7.736}, "sites": [["Cu", "18f", 0.0102, 0.4089, 0.4448], ["Si", "18f", 0.0423, 0.825, 0.5372], ["O", "18f", 0.0166, 0.7173, 0.4304], ["O", "18f", 0.0573, 0.5543, 0.375], ["O", "18f", 0.0707, 0.1817, 0.4155]], "relaxed_in": "r²SCAN", "starting_structure": "a measured one from the Crystallography Open Database"}, "values": {"formation_energy_with_its_atom_put_in_its_element_eV": 3.81, "the_same_with_no_atom_moved_eV": 4.66, "element_as": "fcc Cu (space group Fm-3m)", "change_of_net_moment_muB": 1.1}, "ground_state": {"method": "r²SCAN", "program": "dft", "energy_above_hull_meV_per_atom": 50, "magnetic_order": "antiferromagnetic"}, "notes_on_the_results": {"notes": ["Relaxing moves the nearest atoms: 4 O by 0.06 to 0.27 Å outwards.", "The crystal's gap in r²SCAN is 1.84 eV, and the vacancy leaves 1.0 electrons in it, about 0.5 eV above the valence band, and 4.0 empty states in it, about 0.8 eV above the valence band (from 0.5 to 0.9 eV in this cell). Further empty levels lie down to about 0.2 eV under the conduction band, and further filled levels lie up to about 0.2 eV above the valence band.", "Many real oxides, nitrides and halides trap a hole on one or two anions beside a cation's vacancy, and a functional without exact exchange tends to spread it. So such a vacancy's empty levels may lie much deeper in the gap, and nothing here shows that it is a shallow acceptor.", "A learned potential (PET-OMat) gave DFT its first guess, and found no other low minimum by pushing the atoms around this vacancy. From the undistorted crystal, DFT reached the same energy. Four further starting structures for DFT had a new bond between two of the vacancy's anions. Those gave no clearly lower form.", "The remaining notes are on the crystal's structure and ground state.", "Without a U, the gap in r²SCAN of a compound with moments on an open d shell can be several times too narrow."]}, "run_times": {"this_property": ["The learned potential PET-OMat, relaxations of a supercell with a vacancy (119 atoms, 1 defect position): 4.4 min on 16 vCPUs (AMD EPYC).", "r²SCAN relaxation in a fixed cell, 6 runs (4 k-points, spin-polarised): from 89 s (120 atoms, 5 steps) to 10 min (119 atoms, 13 steps) on 16 vCPUs, summing to 29 min.", "r²SCAN single point, 9 runs (spin-polarised): from 17 s (60 atoms, 16 k-points) to 2.9 min (119 atoms, 4 k-points) on 16 vCPUs (AMD EPYC), summing to 14 min.", "r²SCAN single point (60 atoms, 2×2×2 k-mesh, spin-polarised): 38 s on 4 vCPUs (AMD EPYC 9R45).", "r²SCAN relaxation in a fixed cell, with its SCF unconverged (119 atoms, 4 k-points, spin-polarised, 12 steps): 50 min on 16 vCPUs (AMD EPYC).", "r²SCAN relaxation in a fixed cell (119 atoms, 4 k-points, spin-polarised, 17 steps): 2.8 h on 32 vCPUs (AMD EPYC).", "Together these used 116 vCPU-hours.", "Its runs, timed or not, include those on the perfect crystal, but not any shared ones behind its element's energy."]}}